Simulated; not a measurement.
{"formula": "Fe2H2Br7", "space_group": "P1", "property": "band gap", "method": {"name": "HSE06, without phonons or spin–orbit coupling", "program": "dft", "known_error": "In our tests on 44 magnetic insulators of 3d metals, HSE06 missed the measured gap, mostly an edge of absorption, by 0.7 eV on average, and was usually too wide."}, "notes": ["Whether the gap is direct is judged in the zone of the magnetic cell, which is twice as large as the crystal's primitive cell and folds its bands.", "The remaining notes are on the crystal's structure and ground state.", "r²SCAN+U+rVV10 can choose the wrong magnetic order, or give one to a crystal that really has none.", "With a U, an order of the d orbitals can distort a crystal far more than it really does."], "caution": "The crystal's structure or ground state is in some doubt; see the notes after the results.", "values": {"band_gap_eV": 2.4, "gap_type": "indirect, but nearly direct", "least_direct_gap_eV": 2.43, "sizes_of_the_largest_moments_within_atomic_spheres_μB": {"Fe": 3.88, "Br": 0.18}}, "structure": {"cell": {"a": 6.562, "b": 6.953, "c": 6.982, "alpha": 98.94, "beta": 100.6, "gamma": 102.76}, "sites": [["Fe", "1a", 0, 0, 0], ["Fe", "1a", 0.4421, 0.4786, 0.5058], ["H", "1a", 0.0905, 0.4377, 0.099], ["H", "1a", 0.2282, 0.0012, 0.4002], ["Br", "1a", 0.1211, 0.4397, 0.6003], ["Br", "1a", 0.3116, 0.0103, 0.8854], ["Br", "1a", 0.4133, 0.5906, 0.2001], ["Br", "1a", 0.534, 0.1656, 0.4631], ["Br", "1a", 0.713, 0.717, 0.7595], ["Br", "1a", 0.8619, 0.311, 0.0304], ["Br", "1a", 0.9935, 0.8817, 0.3231]], "relaxed_in": "r²SCAN+U+rVV10 (U = 2.5 eV on Fe)", "starting_structure": "a calculated one from the Alexandria database"}, "ground_state": {"method": "r²SCAN+U+rVV10", "program": "dft", "energy_above_hull_meV_per_atom": 97, "band_gap_eV": 1.71, "magnetic_order": "antiferromagnetic", "kind_of_order_is_decided_in_this_method": false}, "notes_on_the_results": {"notes": ["The remaining notes are on the crystal's structure and ground state.", "The crystal's relaxation began in space group C2/m with 11 atoms in the primitive cell, and didn't keep that symmetry.", "The magnetic order is undecided, since the lowest states are too close to rank with confidence.", "The gap depends on the order: in r²SCAN+U+rVV10 and on the same k-points, another state, with a net moment of 1.0 μB per formula unit, has a gap that is 0.07 eV narrower."]}, "run_times": {"this_property": ["HSE06 single point with band energies (22 atoms, 18 k-points, bands at 6 k-points, spin-polarised): 63 s on 32 vCPUs (Intel Xeon)."]}}